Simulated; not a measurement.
{"formula": "LaPt4In", "space_group": "F-43m", "property": "surface energy and work function", "of": {"face": "(1 1 0)", "terminations": ["LaPt2In, with 2 Pt at 1.36 Å beneath it as cut", "2 Pt, with LaPt2In at 1.36 Å beneath it as cut"]}, "method": {"name": "r²SCAN on a slab", "program": "dft", "known_error": "In our r²SCAN tests, work functions were 0.2 eV too low on average and up to 0.7 (37 faces of 16 crystals), and five elements' mean surface energies within 21% of measurement; compounds' are untested."}, "notes": ["The surface stress is rough: in our test on one face of a metal, it went from 0.8 to 1.9 N/m with the mesh and the thickness.", "The cut breaks 16.7 La–Pt (3.19 Å), 16.7 Pt–In (3.19 Å), 14.3 Pt–Pt (2.70 to 2.74 Å) and 4.8 La–In (3.33 Å) bonds per nm², for the two new faces together.", "The slab's two sides differ, so its energy and stress are their means, and any pair of numbers is in the order of the terminations.", "The slab is bare and stoichiometric. A learned potential (PET-OMat) chose its cut and starting positions, from which r²SCAN relaxed it, with its middle held. A reconstruction may have been missed, and no other thickness was tried.", "The values leave out spin–orbit coupling."], "caution": "Some of these results are doubtful; see the notes after them.", "values": {"mean_surface_energy_J_per_m2": 1.29, "work_function_eV": [3.36, 4.28], "mean_tensile_surface_stress_averaged_over_directions_N_per_m": 1.5, "outer_atoms_move_out_from_slab_middle_A": [{"La": -0.11, "Pt": -0.37, "In": 0.32}, {"Pt": -0.23}]}, "structure": {"cell": {"a": 7.698}, "sites": [["La", "4a", 0, 0, 0], ["Pt", "16e", 0.6242, 0.6242, 0.6242], ["In", "4c", 0.25, 0.25, 0.25]], "relaxed_in": "r²SCAN", "starting_structure": "a calculated one from the Materials Project", "slab": {"atoms": 30, "thickness_A": 13.6, "surface_cell": {"a": 5.44, "b": 7.7, "gamma": 90.0}}}, "ground_state": {"method": "r²SCAN", "program": "dft", "energy_above_hull_meV_per_atom": 0, "magnetic_order": "none"}, "notes_on_the_results": {"notes": ["Relaxing moves In atoms by up to 1.3 Å, so the values are of a face that has rearranged, and may no longer end as it was cut.", "Another cut of this face gives 1.19 J/m²."]}, "run_times": {"this_property": ["The learned potential PET-OMat, first guess at the structure, which DFT may not use (6 atoms): 10 s on 4 vCPUs (Intel Xeon).", "The learned potential PET-OMat, screening and relaxations of candidate slabs, 3 runs (at most 112 atoms): from 64 s (1 face) to 2.9 min (7 faces) on 16 vCPUs (AMD EPYC), summing to 5.2 min.", "r²SCAN relaxation in a fixed cell, 5 runs (cell with vacuum): from 38 s (24 atoms, 49 k-points, 5 steps) to 3.1 min (48 atoms, 28 k-points, 5 steps) on 16 vCPUs (AMD EPYC), summing to 7.9 min.", "r²SCAN single point, 7 runs: from 30 s (24 atoms, 100 k-points, cell with vacuum) to 3.2 min (48 atoms, 60 k-points, cell with vacuum) on 16 vCPUs (AMD EPYC), summing to 11 min.", "r²SCAN single point, 2 runs (6 atoms): 58 s (1,500 k-points) and 1.7 min (1,920 k-points) on 4 vCPUs (AMD EPYC).", "Together these used 6.5 vCPU-hours.", "These runs were for 5 cuts of its faces together."]}}